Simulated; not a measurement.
{"formula": "KVOF4", "space_group": "P2_1/c", "property": "orbital make-up of the electronic states", "method": {"name": "r²SCAN, with Löwdin's projections of the states", "program": "our DFT code", "known_error": "In our tests on 61 crystals, our DFT code and VASP agreed within 0.05 eV on a centre and 1 point on a share nine times in ten, but another choice of orbitals often changes a share by 10 to 60% of itself, and typically moves a centre by 0.1 eV, or by 0.3 for an early metal's d and 0.7 for a metal's p."}, "notes": ["Our DFT code projects the states on free atoms' orbitals, made orthogonal by Löwdin's method, and our own script averages over energy, so counts and shares are approximate.", "A shell's centre is the mean energy of the middle 80% of its filled states, over all its element's atoms, and its marks are the means around their 10% and 90% points. Its count includes its share of the bonds, so a formally empty shell has one too.", "What a shell has below the lowest energy that is counted, as in the 2s bands of N, O and F, is left out, so its count can be short.", "Energies are from the valence-band top, and states are counted down to −12 eV, or −17 for K 3p. A shell may have gaps between its marks, so its centre is a mean and needn't be a level. Weight in a distant band can pull a mark far out, and the centre too.", "The shares of the highest filled and the lowest empty state are means over any states that are degenerate with them. Those within 0.3 eV can differ, since a flatter band nearby can outweigh that state.", "The rest of the states lies in shells that aren't named, such as most elements' outer s, or in no orbital, as between the atoms. Most metals' empty p shells aren't projected on, so their neighbours' counts and shares take in part of that weight.", "The remaining notes are on the crystal's structure and ground state.", "In a chromate or an alkali metal's vanadate, the gap in r²SCAN can be too wide, as four were by 15 to 23% in our tests."], "structure": {"cell": {"a": 5.516, "b": 13.474, "c": 5.453, "beta": 95.6}, "sites": [["K", "4e", 0.2284, 0.1196, 0.0134], ["V", "4e", 0.2924, 0.6452, 0.977], ["O", "4e", 0.2122, 0.5837, 0.2001], ["F", "4e", 0.0261, 0.7181, 0.8822], ["F", "4e", 0.2108, 0.5639, 0.7185], ["F", "4e", 0.396, 0.1078, 0.5322], ["F", "4e", 0.4226, 0.7434, 0.6424]], "relaxed_in": "r²SCAN", "starting_structure": "a calculated one from the Materials Project"}, "values": {"filled_shells": {"K 3p": {"electrons_per_atom": 6.0, "centre_eV": -9.28, "lower_mark_eV": -9.3, "upper_mark_eV": -9.2}, "V 3d": {"electrons_per_atom": 2.7, "centre_eV": -2.74, "lower_mark_eV": -3.6, "upper_mark_eV": -0.9}, "O 2p": {"electrons_per_atom": 4.5, "centre_eV": -1.01, "lower_mark_eV": -2.7, "upper_mark_eV": -0.1}, "F 2p": {"electrons_per_atom": 5.6, "centre_eV": -1.81, "lower_mark_eV": -3.4, "upper_mark_eV": -0.4}}, "shares_within_0.3_eV_of_the_valence_band_top_percent": {"F 2p": 51, "O 2p": 44, "V 3d": 4, "the rest": 1}, "shares_within_0.3_eV_of_the_conduction_band_bottom_percent": {"V 3d": 79, "F 2p": 19, "the rest": 2}, "shares_of_the_highest_filled_state_percent": {"F 2p": 56, "O 2p": 39, "V 3d": 4, "the rest": 1}, "shares_of_the_lowest_empty_state_percent": {"V 3d": 79, "F 2p": 18, "the rest": 2}}, "ground_state": {"method": "r²SCAN", "program": "our DFT code", "energy_above_hull_meV_per_atom": 0, "magnetic_order": "none"}, "notes_on_the_results": {"notes": ["The highest energy at which K 3p holds most of the states is −9.21 eV, and the next band begins 5.45 eV above that."]}, "run_times": {"this_property": ["Our DFT code, r²SCAN single point with density of states (28 atoms, 75 k-points, 500-point k-mesh for the density of states): 47 s on 16 vCPUs (AMD EPYC)."]}}